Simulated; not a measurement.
{"material": "amorphous Si₅₁N₃₈H₁₁ at 2.671 g/cm³", "family": "covalent amorphous films", "design": {"base": "Si", "second": "H", "second_percent": 11, "third": "N", "third_percent": 38, "fourth": null, "fourth_percent": 0, "packing": 99}, "nominal_atomic_percent": {"H": 11.0, "N": 38.0, "Si": 51.0}, "method": "One cell of this glass, which learned potentials quenched from the melt and DFT then relaxed. One cell's values scatter about the glass's. Springs hindered gas molecules from forming while it was hot, and where there is Si they also hinder any O from bonding to C or H. The density is an input. So fast a quench leaves far more dangling bonds than a real film has, and the composition may really crystallise or unmix. VASP then calculated the cells in r²SCAN+rVV10 at one k-point, without spin. A cell counts as relaxed if no force is over 0.15 eV/Å. A learned potential proposes how the ions follow a strain or a field, and directions in which it slides are pinned. That can leave one cell's modulus a fifth too high. The moduli are Voigt's averages, an upper bound. Neighbours are counted within 0.4 Å of the sum of their covalent radii but not across four-membered rings, and their means are over the atoms other than hydrogen. The mean bond length averages each kind of bond's median, and leaves out bonds to hydrogen. The formation energy is from the elements' crystals and molecules, whose runs had their own cutoff and k-meshes, with no correction. The electrons' responses are plain r²SCAN's. The spectrum is of independent electrons on a finer mesh, with the empty bands raised by HSE06's shift. The index is at 633 nm, from ε∞ in a finite field, with that spectrum's dispersion. A defect's absorption can pull a cell's index below √ε∞.", "check_against_measurements": {"summary": "Against measurements on deposited films, at their measured densities, this method's mean error, and its root-mean-square error in a change, were: Young's modulus 15% high and 31% (9 cases, and 4 with no value); index 31% high and 76% (10 cases, and 7 with no value); dielectric constant κ 4% low and 23% (13 cases, and 1 with no value). Over amorphous materials of all sorts, they were 1% high and 2% for 50 bond lengths, and 1% high and 13% for 53 coordination numbers. The index did no better than predicting no change. No formation energy or thermal conductivity was compared.", "properties": {"Young's modulus": {"bar": "missed, with an error in a change of 31%, against a bar of 22% and 143% for predicting no change", "least_change_taken_as_resolved": "37%"}, "dielectric constant κ": {"bar": "missed, with an error in a change of 23%, against a bar of 15% and 40% for predicting no change", "least_change_taken_as_resolved": "27%"}, "mean bond length": {"bar": "missed, with an error in a change of 2.7% among films, against a bar of 2% and 22% for predicting no change", "least_change_taken_as_resolved": "4%"}, "mean coordination number": {"bar": "missed, with an error in a change of 13% (15% among films), against a bar of 10% and 69% for predicting no change", "least_change_taken_as_resolved": "17%"}}, "failed": {"refractive index": "an error in a change of 76%, against a bar of 3.5% and 18% for predicting no change"}}, "atoms_in_the_cell": {"H": 12, "N": 42, "Si": 56}, "density_g_per_cm3": 2.671, "youngs_modulus_gpa": 166.251, "mean_coordination": 3.551, "mean_bond_length_angstrom": 1.909, "formation_energy_ev_per_atom": -0.601, "pressure_gpa": -0.361, "static_dielectric_constant": 10.99, "refractive_index": 2.621, "bulk_modulus_gpa": 108.187, "shear_modulus_gpa": 66.827, "electronic_dielectric_constant": 6.888, "hse06_gap_between_levels_at_gamma_ev": 1.024, "failures": [], "structure_from_the_learned_potential": {"cubic_cell_side_angstrom": 11.055, "positions_angstrom": {"H": [[5.27, 5.185, 5.315], [2.4, 8.94, 1.213], [0.75, 4.35, 2.45], [10.225, 5.521, 7.443], [4.826, 6.054, 2.216], [5.669, 0.051, 9.381], [5.983, 3.98, 3.111], [4.338, 8.07, 8.653], [6.361, 3.474, 5.306], [3.4, 4.864, 2.69], [4.924, 6.263, 8.832], [0.076, 2.692, 10.807]], "N": [[2.885, 6.931, 10.37], [9.283, 0.962, 0.598], [10.418, 2.394, 2.706], [0.538, 0.075, 10.444], [3.757, 7.586, 3.95], [2.599, 10.464, 4.334], [1.556, 8.825, 0.662], [2.94, 4.752, 3.59], [6.865, 1.846, 1.804], [8.2, 7.727, 1.979], [0.363, 7.733, 9.391], [9.884, 9.294, 0.58], [7.054, 7.906, 10.216], [8.581, 4.333, 3.76], [7.145, 10.097, 0.793], [9.656, 6.35, 0.025], [3.035, 8.67, 6.479], [7.948, 9.096, 4.858], [0.365, 10.895, 2.252], [2.589, 5.949, 5.978], [5.262, 9.619, 5.024], [8.83, 7.863, 7.945], [6.579, 6.902, 3.904], [0.393, 7.592, 6.602], [7.906, 5.468, 6.139], [8.736, 3.78, 0.966], [9.217, 4.076, 9.341], [8.836, 0.243, 3.429], [5.489, 8.454, 1.725], [8.487, 10.308, 9.373], [9.526, 6.933, 4.451], [9.778, 1.49, 8.847], [1.115, 7.09, 3.883], [6.322, 7.329, 6.594], [10.848, 10.005, 7.988], [10.752, 9.584, 4.634], [6.738, 9.677, 7.528], [7.581, 2.511, 7.439], [9.029, 0.303, 6.359], [2.375, 9.517, 9.098], [7.305, 2.25, 10.121], [10.984, 4.952, 2.444]], "Si": [[3.659, 9.233, 7.991], [0.047, 6.21, 10.154], [8.44, 2.622, 8.888], [6.409, 6.095, 5.402], [10.001, 0.815, 2.303], [7.981, 2.263, 0.615], [10.663, 4.657, 8.582], [3.605, 9.064, 4.915], [6.854, 6.159, 9.808], [2.592, 2.993, 3.708], [3.628, 1.859, 10.065], [5.703, 2.912, 9.701], [3.403, 6.324, 8.817], [9.463, 11.015, 8.054], [7.68, 8.91, 8.824], [2.111, 7.265, 6.956], [10.563, 1.414, 10.385], [3.539, 2.344, 1.731], [8.729, 2.059, 6.197], [4.349, 1.316, 6.77], [0.507, 6.602, 2.298], [7.594, 3.079, 4.506], [1.846, 8.262, 10.112], [5.55, 10.265, 1.591], [6.984, 8.372, 0.871], [8.633, 10.388, 0.037], [9.278, 5.274, 5.061], [9.742, 7.648, 1.2], [3.607, 0.271, 0.718], [7.677, 6.564, 7.494], [2.613, 6.291, 4.325], [0.46, 2.163, 4.104], [6.573, 8.922, 5.969], [3.167, 4.679, 7.064], [1.893, 5.895, 0.429], [9.162, 10.329, 4.892], [0.905, 10.746, 3.954], [5.693, 3.201, 1.866], [9.635, 3.917, 2.445], [1.153, 10.682, 8.853], [0.394, 10.044, 0.758], [8.661, 4.994, 10.738], [2.39, 1.463, 8.098], [7.333, 1.181, 3.375], [5.528, 10.948, 3.871], [10.976, 7.829, 4.919], [5.36, 4.72, 0.023], [10.583, 8.265, 7.962], [1.258, 3.4, 7.51], [5.149, 7.287, 2.95], [5.398, 10.692, 7.983], [10.67, 3.399, 5.87], [3.111, 3.971, 0.034], [8.102, 7.701, 3.734], [5.855, 3.05, 7.37], [3.607, 0.959, 4.556]]}}, "structure_relaxed_by_dft": {"cubic_cell_side_angstrom": 11.055, "positions_angstrom": {"H": [[5.254, 5.186, 5.3], [2.417, 8.976, 1.162], [0.738, 4.344, 2.448], [10.304, 5.488, 7.444], [4.782, 6.05, 2.213], [5.638, 0.033, 9.415], [6.031, 3.995, 3.138], [4.395, 8.06, 8.682], [6.351, 3.481, 5.25], [3.398, 4.845, 2.698], [4.944, 6.262, 8.859], [0.119, 2.699, 10.8]], "N": [[2.897, 6.913, 10.373], [9.286, 0.967, 0.591], [10.416, 2.404, 2.703], [0.534, 0.068, 10.417], [3.756, 7.597, 3.953], [2.584, 10.483, 4.373], [1.548, 8.798, 0.658], [2.944, 4.739, 3.608], [6.871, 1.867, 1.797], [8.211, 7.728, 1.987], [0.356, 7.718, 9.393], [9.903, 9.292, 0.585], [7.059, 7.899, 10.218], [8.563, 4.329, 3.754], [7.164, 10.085, 0.788], [9.654, 6.352, 0.027], [3.051, 8.67, 6.501], [7.946, 9.103, 4.868], [0.365, 10.899, 2.246], [2.612, 5.95, 5.982], [5.265, 9.619, 5.021], [8.828, 7.857, 7.95], [6.569, 6.913, 3.897], [0.377, 7.591, 6.599], [7.895, 5.478, 6.142], [8.744, 3.784, 0.951], [9.226, 4.081, 9.334], [8.822, 0.255, 3.42], [5.496, 8.455, 1.717], [8.499, 10.301, 9.376], [9.516, 6.93, 4.457], [9.763, 1.495, 8.845], [1.117, 7.104, 3.894], [6.316, 7.334, 6.593], [10.839, 9.997, 7.98], [10.735, 9.588, 4.618], [6.755, 9.681, 7.538], [7.553, 2.534, 7.428], [9.018, 0.331, 6.347], [2.381, 9.491, 9.09], [7.3, 2.271, 10.111], [10.982, 4.963, 2.444]], "Si": [[3.692, 9.198, 8.02], [0.066, 6.198, 10.184], [8.435, 2.64, 8.873], [6.386, 6.106, 5.393], [9.999, 0.823, 2.299], [7.979, 2.271, 0.603], [10.703, 4.645, 8.609], [3.602, 9.068, 4.93], [6.832, 6.147, 9.826], [2.601, 2.989, 3.719], [3.593, 1.858, 10.064], [5.68, 2.919, 9.724], [3.423, 6.317, 8.817], [9.459, 11.02, 8.049], [7.684, 8.905, 8.841], [2.091, 7.267, 6.956], [10.58, 1.426, 10.37], [3.575, 2.338, 1.749], [8.713, 2.091, 6.191], [4.378, 1.278, 6.777], [0.534, 6.596, 2.306], [7.581, 3.07, 4.481], [1.845, 8.239, 10.105], [5.549, 10.277, 1.543], [6.99, 8.36, 0.869], [8.649, 10.383, 0.039], [9.257, 5.277, 5.057], [9.75, 7.649, 1.2], [3.593, 0.255, 0.735], [7.666, 6.572, 7.496], [2.62, 6.29, 4.325], [0.455, 2.182, 4.105], [6.572, 8.931, 5.975], [3.188, 4.691, 7.101], [1.922, 5.895, 0.45], [9.152, 10.347, 4.881], [0.893, 10.749, 3.952], [5.709, 3.245, 1.883], [9.631, 3.926, 2.437], [1.166, 10.668, 8.823], [0.414, 10.049, 0.747], [8.649, 4.998, 10.73], [2.377, 1.454, 8.067], [7.308, 1.164, 3.357], [5.503, 10.909, 3.817], [10.964, 7.835, 4.92], [5.344, 4.751, 0.043], [10.574, 8.257, 7.97], [1.254, 3.387, 7.484], [5.134, 7.291, 2.936], [5.401, 10.675, 8.007], [10.65, 3.423, 5.865], [3.108, 3.945, 0.061], [8.093, 7.712, 3.737], [5.798, 3.046, 7.389], [3.628, 0.953, 4.59]]}}, "run_times": ["melt and quenches on learned NEPs in LAMMPS, and an anneal on PET-MAD-S 1.6, 6 runs (106 to 110 atoms): 4,641 to 6,155 s each on 4 vCPUs (AMD EPYC).", "r²SCAN+rVV10 relaxation in VASP, 6 runs (106 to 110 atoms): 392 to 1,032 s each on 16 vCPUs (AMD EPYC, Intel Xeon).", "r²SCAN response to a field in VASP, 4 runs (106 to 110 atoms): 747 to 1,849 s each on 16 vCPUs (AMD EPYC, Intel Xeon).", "r²SCAN+rVV10 force constants in VASP, 4 runs (106 to 110 atoms): 442 to 958 s each on 16 vCPUs (AMD EPYC).", "r²SCAN+rVV10 elastic constants in VASP, 6 runs (106 to 110 atoms): 656 to 1,627 s each on 16 vCPUs (AMD EPYC, Intel Xeon).", "HSE06 levels in VASP, 4 runs (106 to 110 atoms): 80 to 172 s each on 16 vCPUs (AMD EPYC, Intel Xeon).", "r²SCAN optical spectrum in VASP, 4 runs (106 to 110 atoms): 252 to 627 s each on 16 vCPUs (AMD EPYC, Intel Xeon)."]}